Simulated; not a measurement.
{"formula": "LaZnSb", "space_group": "P3m1", "property": "plasma frequency and Fermi velocity", "method": {"name": "r²SCAN+rVV10", "program": "The DFT code and BoltzTraP2 26.3.1", "known_error": "In our tests on 28 metals, its plasma frequencies missed the measured ones by 13% in the median and were mostly too high, most of all in the magnets Fe and FeSn, at 1.7 and 2.6 times the measured."}, "notes": ["The sums over the Fermi surface are at 300 K, without spin–orbit coupling. The plasma frequency is Drude's, unscreened. All electrons are taken to have one mean free path λ, which isn't calculated. Correlations that make electrons heavier are left out."], "caution": "Some of these results are doubtful; see the notes after them.", "structure": {"cell": {"a": 4.454, "c": 4.571}, "sites": [["La", "1a", 0, 0, 0], ["Zn", "1b", "1/3", "2/3", 0.3517], ["Sb", "1c", "2/3", "1/3", 0.5347]], "relaxed_in": "r²SCAN+rVV10", "starting_structure": "a calculated one from the Alexandria database"}, "values": {"plasma_frequency_eV": 0.7, "rms_fermi_velocity_1e5_m_per_s": 4.53, "resistivity_times_mean_free_path_1e-16_ohm_m2": 513, "lowest_plasma_frequency_eV": 0.36, "highest_plasma_frequency_eV": 0.82, "resistivity_times_mean_free_path_along_best_axis_1e-16_ohm_m2": 390, "resistivity_times_mean_free_path_along_worst_axis_1e-16_ohm_m2": null}, "ground_state": {"method": "r²SCAN+rVV10", "program": "dft", "energy_above_hull_meV_per_atom": 123, "magnetic_order": "none"}, "notes_on_the_results": {"notes": ["The plasma frequency is 0.82 eV in the ab plane and 0.36 along c, with a root mean square of 0.70. On their own k-mesh, these sums have 0.024 states per eV and atom at the Fermi level.", "The resistivity times λ is 390 × 10⁻¹⁶ Ω m² in the ab plane and 1400 along c, with a harmonic mean of 513. A product of over 999 isn't given as a value, since it is only rough, and the k-mesh's noise can make it far too low.", "These figures aren't quite converged: between the two densest k-meshes that were used, the lowest, the middle and the highest plasma frequency differ by 0.02, 0.05 and 0.05 eV, and their root mean square by 6%.", "A check of the slopes at some points suggests that the interpolation makes the plasma frequency about 6% too low.", "In this method it has few carriers, whose number rests on a slight overlap of the bands, so these figures are only rough.", "The remaining notes are on the crystal's structure and ground state.", "The ground state's bands, in r²SCAN+rVV10, touch or overlap only slightly, and that functional can close a real gap."]}, "run_times": {"this_property": ["r²SCAN+rVV10 single point with band energies, 7 runs (3 atoms, 675 k-points): from 8 s to 27 s (both of those: bands at 320 k-points) on 4 vCPUs, summing to 2.4 min.", "r²SCAN+rVV10 single point with band energies, 8 runs (3 atoms, 675 k-points): from 11 s (bands at 3,583 k-points) to 43 s (bands at 3,284 k-points) on 16 vCPUs, summing to 2.4 min.", "BoltzTraP2, band interpolation and Boltzmann transport, 4 runs (3 atoms, 3 bands): from 5 s (120 irreducible k-points) to 33 s (2,083 irreducible k-points) on 4 vCPUs (AMD EPYC), summing to 51 s.", "BoltzTraP2, band interpolation and Boltzmann transport, 2 runs (3 atoms, 3 bands): 2.5 min (6,569 irreducible k-points) and 16 min (14,332 irreducible k-points) on 32 vCPUs (Intel Xeon).", "Together these used 11 vCPU-hours."]}}